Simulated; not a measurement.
{"formula": "CdGa2S4", "space_group": "I-4", "property": "formation and cohesive energy", "units": {"formation energy": "eV per atom", "cohesive energy": "eV per atom"}, "notes": ["The measured volume is a single paper's, mostly at room temperature, and other papers' can differ from it by 1 or 2%.", "These energies are for 0 K, without zero-point motion, and without spin–orbit coupling unless their method names it.", "The starting structure is a measured one from the Crystallography Open Database, with 7 atoms in the primitive cell.", "A method without structure_from relaxed the crystal itself. Its time sums all of its runs on this crystal, with any search of magnetic orders. A method with structure_from starts from that ground state, whose runs its time leaves out, and so does one with relaxed_again_from, which then relaxes the crystal by its own method. Runs on elements and free atoms, which many crystals share, are mostly left out too. Machines differ, so like runs' times can differ severalfold. K-points are counted before symmetry."], "calculated": {"the local density approximation": [{"method": "LDA", "program": "our DFT code", "notes": ["Its PAW files were made for PBE, and in tests two programs' LDA formation energies typically differed by 0.01 eV per atom, and by 0.02 in oxides."], "values": {"formation energy": -0.711}, "volume_above_measured_percent": -4.7, "vCPU_hours": 0.041, "longest_run": "Our DFT code, LDA single point (7 atoms, 245 k-points): 10 s on 4 vCPUs (AMD EPYC)"}], "GGAs": [{"method": "BLYP", "program": "our DFT code", "values": {"formation energy": -0.717}, "volume_above_measured_percent": 12.5, "vCPU_hours": 0.043, "longest_run": "Our DFT code, BLYP single point with band energies (7 atoms, 4×4×4 k-mesh, bands at 62 k-points): 11 s on 4 vCPUs (AMD EPYC)"}, {"method": "PBE", "program": "VASP 6.6.1", "values": {"formation energy": -0.693}, "volume_above_measured_percent": 5.4}, {"method": "PBE", "program": "our DFT code", "values": {"formation energy": -0.699}, "volume_above_measured_percent": 5.5, "vCPU_hours": 0.048, "longest_run": "Our DFT code, PBE single point with band energies (7 atoms, 4×4×4 k-mesh, bands at 80 k-points): 12 s on 4 vCPUs (AMD EPYC)"}, {"method": "PBEsol", "program": "our DFT code", "values": {"formation energy": -0.701}, "volume_above_measured_percent": -0.9, "vCPU_hours": 0.043, "longest_run": "Our DFT code, PBEsol single point (7 atoms, 245 k-points): 11 s on 4 vCPUs (AMD EPYC)"}, {"method": "PBEsol", "program": "VASP 6.6.1", "values": {"formation energy": -0.696}, "volume_above_measured_percent": -0.9}, {"method": "revPBE", "program": "our DFT code", "values": {"formation energy": -0.663}, "volume_above_measured_percent": 9.5, "vCPU_hours": 0.04, "longest_run": "Our DFT code, revPBE relaxation (7 atoms, 4×4×4 k-mesh, 6 steps): 10 s on 4 vCPUs (AMD EPYC)"}, {"method": "RPBE", "program": "our DFT code", "values": {"formation energy": -0.665}, "volume_above_measured_percent": 10.9, "vCPU_hours": 0.044, "longest_run": "Our DFT code, RPBE single point with band energies (7 atoms, 4×4×4 k-mesh, bands at 62 k-points): 11 s on 4 vCPUs (AMD EPYC)"}], "GGAs with dispersion forces": [{"method": "BEEF-vdW", "program": "VASP 6.6.1", "values": {"formation energy": -0.714}, "volume_above_measured_percent": 6.9}, {"method": "optB86b-vdW", "program": "VASP 6.6.1", "values": {"formation energy": -0.722}, "volume_above_measured_percent": 0.7}, {"method": "optB88-vdW", "program": "VASP 6.6.1", "values": {"formation energy": -0.745}, "volume_above_measured_percent": 2.5}, {"method": "PBE+D3", "program": "our DFT code", "values": {"formation energy": -0.719}, "volume_above_measured_percent": -0.3, "vCPU_hours": 0.041, "longest_run": "Our DFT code, PBE+D3 single point with band energies (7 atoms, 4×4×4 k-mesh, bands at 80 k-points): 12 s on 4 vCPUs (AMD EPYC)"}, {"method": "rev-vdW-DF2", "program": "VASP 6.6.1", "values": {"formation energy": -0.721}, "volume_above_measured_percent": 1.1}, {"method": "revPBE+D3", "program": "our DFT code", "values": {"formation energy": -0.727}, "volume_above_measured_percent": -2.5, "vCPU_hours": 0.044, "longest_run": "Our DFT code, revPBE+D3 single point with band energies (7 atoms, 75 k-points, bands at 80 k-points): 12 s on 4 vCPUs (AMD EPYC)"}, {"method": "rVV10", "program": "VASP 6.6.1", "values": {"formation energy": -0.718}, "volume_above_measured_percent": 3.7}, {"method": "vdW-DF-cx", "program": "VASP 6.6.1", "values": {"formation energy": -0.709}, "volume_above_measured_percent": -0.9}, {"method": "vdW-DF2", "program": "VASP 6.6.1", "values": {"formation energy": -0.737}, "volume_above_measured_percent": 11.5}, {"method": "vdW-DF3-opt2", "program": "VASP 6.6.1", "values": {"formation energy": -0.72}, "volume_above_measured_percent": 0.3}], "meta-GGAs": [{"method": "LAK", "program": "VASP 6.6.1", "values": {"formation energy": -0.929}, "volume_above_measured_percent": 5.9}, {"method": "MS2", "program": "VASP 6.6.1", "values": {"formation energy": -0.729}, "volume_above_measured_percent": 2.0}, {"method": "OFR2", "program": "VASP 6.6.1", "notes": ["In our tests this functional took one or more elements, which it isn't run on, to energies that seem too low by over 0.1 eV per atom. A compound could do the same."], "values": {"formation energy": -0.756}, "volume_above_measured_percent": -0.4}, {"method": "revTPSS", "program": "VASP 6.6.1", "notes": ["In our tests this functional took one or more elements, which it isn't run on, to energies that seem too low by over 0.1 eV per atom. A compound could do the same."], "values": {"formation energy": -0.677}, "volume_above_measured_percent": 2.4}, {"method": "r²SCAN", "program": "our DFT code", "values": {"formation energy": -0.846, "cohesive energy": 3.5}, "volume_above_measured_percent": 2.1, "vCPU_hours": 0.062, "longest_run": "Our DFT code, r²SCAN single point (7 atoms, 4×4×4 k-mesh, spin-polarised): 17 s on 4 vCPUs (Intel Xeon)"}, {"method": "r²SCAN", "program": "VASP 6.6.1", "values": {"formation energy": -0.844, "cohesive energy": 3.48}, "volume_above_measured_percent": 2.1}, {"method": "r²SCAN", "program": "ABINIT 10.8.3", "values": {"formation energy": -0.85}, "volume_above_measured_percent": 2.1}, {"method": "r²SCAN+D3", "program": "our DFT code", "values": {"formation energy": -0.849}, "volume_above_measured_percent": -0.1, "vCPU_hours": 0.058, "longest_run": "Our DFT code, r²SCAN+D3 relaxation (7 atoms, 4×4×4 k-mesh, 6 steps): 14 s on 4 vCPUs (AMD EPYC)"}, {"method": "r²SCAN+D4", "program": "our DFT code", "values": {"formation energy": -0.851}, "volume_above_measured_percent": 0.3, "vCPU_hours": 0.051, "longest_run": "Our DFT code, r²SCAN+D4 relaxation (7 atoms, 4×4×4 k-mesh, 6 steps): 13 s on 4 vCPUs (AMD EPYC)"}, {"method": "r²SCAN+rVV10", "program": "our DFT code", "values": {"formation energy": -0.842, "cohesive energy": 3.66}, "volume_above_measured_percent": 0.0, "vCPU_hours": 0.05, "longest_run": "Our DFT code, r²SCAN+rVV10 single point with band energies (7 atoms, 4×4×4 k-mesh, bands at 80 k-points): 15 s on 4 vCPUs (AMD EPYC)"}, {"method": "r²SCAN-L", "program": "VASP 6.6.1", "notes": ["In our tests this functional took one or more elements, which it isn't run on, to energies that seem too low by over 0.1 eV per atom. A compound could do the same."], "values": {"formation energy": -0.812}, "volume_above_measured_percent": 2.4}, {"method": "SCAN", "program": "VASP 6.6.1", "values": {"formation energy": -0.809}, "volume_above_measured_percent": 1.3}], "hybrid functionals": [{"method": "B3LYP", "program": "our DFT code", "values": {"formation energy": -0.843}, "volume_above_measured_percent": 8.6, "vCPU_hours": 0.3, "longest_run": "Our DFT code, B3LYP relaxation (7 atoms, 32 k-points, 6 steps): 25 s on 16 vCPUs (AMD EPYC)"}, {"method": "HSE06", "program": "our DFT code", "values": {"formation energy": -0.818}, "volume_above_measured_percent": 3.2, "vCPU_hours": 0.31, "longest_run": "Our DFT code, HSE06 relaxation (7 atoms, 32 k-points, 4 steps): 30 s on 16 vCPUs (AMD EPYC)"}, {"method": "HSE06", "program": "VASP 6.6.1", "values": {"formation energy": -0.807}, "volume_above_measured_percent": 3.3}, {"method": "HSE06+D3", "program": "our DFT code", "values": {"formation energy": -0.829}, "volume_above_measured_percent": -2.4, "vCPU_hours": 0.3, "longest_run": "Our DFT code, HSE06+D3 relaxation (7 atoms, 32 k-points, 5 steps): 28 s on 16 vCPUs (AMD EPYC)"}, {"method": "HSEsol", "program": "our DFT code", "values": {"formation energy": -0.821}, "volume_above_measured_percent": -0.9, "vCPU_hours": 0.6, "longest_run": "Our DFT code, HSEsol relaxation (7 atoms, 32 k-points, 4 steps): 86 s on 16 vCPUs (AMD EPYC)"}, {"method": "PBE0", "program": "our DFT code", "values": {"formation energy": -0.83}, "volume_above_measured_percent": 2.8, "vCPU_hours": 0.31, "longest_run": "Our DFT code, PBE0 relaxation (7 atoms, 32 k-points, 4 steps): 32 s on 16 vCPUs (AMD EPYC)"}, {"method": "r²SCAN0", "program": "our DFT code", "values": {"formation energy": -0.921}, "volume_above_measured_percent": 1.4, "vCPU_hours": 0.27, "longest_run": "Our DFT code, r²SCAN single point with band energies (7 atoms, 4×4×4 k-mesh, bands at 80 k-points): 24 s on 4 vCPUs (AMD EPYC)"}, {"method": "r²SCANh", "program": "our DFT code", "values": {"formation energy": -0.878}, "volume_above_measured_percent": 1.8, "vCPU_hours": 0.28, "longest_run": "Our DFT code, r²SCAN single point with band energies (7 atoms, 4×4×4 k-mesh, bands at 80 k-points): 24 s on 4 vCPUs (AMD EPYC)"}]}, "without_a_value": [{"methods": ["AM05 in VASP"], "why": "It ran, and gave no value of this that we count. Its report says: Elemental S couldn't be calculated in AM05, so there is no formation energy."}]}